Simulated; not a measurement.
{"formula": "K2PaTaO6", "space_group": "P4mm", "property": "relaxed structure and formation energy", "method": {"name": "r²SCAN", "program": "dft", "known_error": "On compounds of Pa to Cm in our tests, with or without rVV10, it missed over 50 measured formation enthalpies by 0.07 to 0.08 eV per atom and 147 volumes by 2.2% on average. Its competing phases and elements may have used any of our builds. Put on one zero, their energies agreed within 0.13 meV per atom in nine of ten, but about one magnetic run in fifty ended in another state."}, "notes": ["A learned potential took the relaxation's first steps, and DFT finished it. No distortion of lower symmetry was looked for, except any that an order of spins or orbitals brings, so the crystal may be unstable against one.", "The values with spin–orbit coupling rest on a further run, with no atom moved. All the others leave it out. With Pa to Cm we haven't tested the coupling's effect on the formation energy against measurement, and it can differ much between functionals and between programs.", "The hull is built from a list of measured and predicted phases of these elements, in the same method. Most of those were relaxed by a learned potential and then loosely by DFT, which in a few left the potential's cell as it was.", "In our tests the cohesive energies of 22 transition metals missed by 0.4 eV per atom on average, and a compound carries its elements' errors in proportion.", "In our tests the cohesive energies of Th to Cm missed by up to 1 eV per atom.", "A label such as O1 counts that element's sites, in the structure's order.", "The formation energy is relative to bcc K, tetragonal Pa, bcc Ta and O₂ molecules.", "Our list of phases has no other structure of this formula, so none was compared.", "Few compounds of Pa have been made, so a missing competing phase is likelier than usual.", "Protactinium has no stable isotope, so this crystal is radioactive.", "Where empty 5f levels set the gap, that in r²SCAN can be far narrower than a hybrid functional's, and we haven't tested it against measurement.", "With spin–orbit coupling a gap in r²SCAN is usually too narrow, so it needn't be nearer the real one than the gap without."], "structure": {"cell": {"a": 5.869, "c": 4.303}, "sites": [["K", "2c", 0.5, 0, 0], ["Pa", "1a", 0, 0, 0.4802], ["Ta", "1b", 0.5, 0.5, 0.5333], ["O", "1a", 0, 0, 0.979], ["O", "1b", 0.5, 0.5, 0.9596], ["O", "4d", 0.2625, 0.2625, 0.4723]], "relaxed_in": "r²SCAN", "before_relaxation": {"source": "a calculated one from the Alexandria database", "space_group": "P4mm", "cell": {"a": 5.918, "c": 4.349}, "sites": [["K", "2c", 0.5, 0, 0], ["Pa", "1a", 0, 0, 0.4803], ["Ta", "1b", 0.5, 0.5, 0.5333], ["O", "1a", 0, 0, 0.979], ["O", "1b", 0.5, 0.5, 0.9581], ["O", "4d", 0.262, 0.262, 0.473]]}}, "values": {"formation_energy_eV_per_atom": -3.13, "energy_above_hull_meV_per_atom": 18, "cohesive_energy_eV_per_atom": 6.44, "band_gap_eV": 3.53, "gap_is_direct": true, "least_direct_gap_eV": 3.53, "density_g_per_cm3": 6.57, "volume_Å3_per_atom": 14.82, "magnetic_order": "none", "formation_energy_with_spin_orbit_eV_per_atom": -3.139, "band_gap_with_spin_orbit_eV": 3.27, "least_direct_gap_with_spin_orbit_eV": 3.41, "dimensions_of_bonding": 3, "is_polar": true, "nearest_neighbours_Å": {"Ta–O": 1.83, "Pa–O": 2.15, "K–O": 2.91}, "neighbours": {"K": "12 O (4 at 2.91, 4 at 2.94 and 4 at 3.08 Å) [KO₁₂ cuboctahedron]", "Pa": "6 O (1 at 2.15, 1 at 2.16 and 4 at 2.18 Å) [PaO₆ octahedron]", "Ta": "6 O (1 at 1.83, 4 at 1.99 and 1 at 2.47 Å) [TaO₆ octahedron, uneven bonds, angles 82 to 98°]", "O1": "2 Pa at 2.15 and 2.16 Å (180° apart) and 4 K at 2.94 Å", "O2": "2 Ta at 1.83 and 2.47 Å (180° apart) and 4 K at 2.94 Å", "O3": "1 Ta at 1.99 Å, 1 Pa at 2.18 Å and 4 K (2 at 2.91 and 2 at 3.08 Å)"}, "shortest_distances_of_other_pairs_Å": {"K–Ta": 3.56, "K–Pa": 3.59}, "lowest_mixture_of_other_formulas": [{"formula": "KPaO3", "space_group": "Pm-3m", "share_of_atoms": 0.5, "formation_energy_eV_per_atom": -3.368, "structure_is_from": "the Materials Project"}, {"formula": "KTaO3", "space_group": "Pm-3m", "share_of_atoms": 0.5, "formation_energy_eV_per_atom": -2.928, "structure_is_from": "the Materials Project"}], "energy_above_that_mixture_meV_per_atom": 18}, "notes_on_the_results": {"notes": ["Through its 6 O, Pa shares corners with 2 Pa (Pa–O–Pa 180°) and 4 Ta. Through its 6 O, Ta shares corners with 4 Pa and 2 Ta (Ta–O–Ta 180°). That count leaves out K.", "No moments survive from a start with parallel spins.", "The band gap is direct, at Z."]}, "run_times": {"relaxation_and_ground_state": ["The learned potential PET-MAD, first guess at the structure, which DFT may not use (10 atoms): 9 s on 4 vCPUs (AMD EPYC).", "r²SCAN single point, 3 runs (10 atoms): from 8 s (48 k-points) to 16 s (250 k-points) on 4 vCPUs (Intel Xeon), summing to 40 s.", "r²SCAN relaxation (10 atoms, 72 k-points, 6 steps): 15 s on 4 vCPUs (Intel Xeon).", "r²SCAN single point with band energies, 2 runs (10 atoms, 72 k-points): 14 s (bands at 12 k-points) and 23 s (bands at 67 k-points) on 4 vCPUs (Intel Xeon).", "r²SCAN+SOC single point with band energies (10 atoms, 48 k-points, bands at 10 k-points): 18 s on 4 vCPUs (Intel Xeon).", "r²SCAN+SOC single point with band energies (10 atoms, 48 k-points, with a search for the band edges over many further k-points): 9 s on 16 vCPUs (Intel Xeon).", "Together these used 10 vCPU-minutes."]}}